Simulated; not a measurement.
{"formula": "Hf3TiZn8", "space_group": "P3m1", "property": "Bader charges", "method": {"name": "r²SCAN, with Bader's analysis of the density", "program": "our DFT code", "known_error": "In our tests on over 100 crystals, our DFT code's and VASP's mean charges of an element differed by 0.01 e in the median, and by about 0.3 e at most, in perchlorates, where our DFT code's match a calculation with all the electrons."}, "notes": ["Sites are numbered by element in the order of the structure's list, and are given only where an element's atoms differ by 0.05 e or more.", "A Bader charge is not an oxidation state: in a salt it's usually smaller, and in an alloy it also counts how the atoms share the space.", "Our own script averages the atoms' charges, and gives any maximum of the density on a bond between two like atoms of a non-metal or metalloid to those atoms.", "Electrons between the atoms, as in an electride, count as an atom's unless the density has a maximum there.", "The values leave out spin–orbit coupling.", "The remaining notes are on the crystal's structure and ground state.", "r²SCAN can give a metal moments that are too large, or that the real one lacks, and can choose the wrong order."], "caution": "The crystal's structure or ground state is in some doubt; see the notes after the results.", "structure": {"cell": {"a": 5.14, "c": 8.283}, "sites": [["Hf", "1a", 0, 0, 0], ["Hf", "1a", 0, 0, 0.3715], ["Hf", "1b", "1/3", "2/3", 0.5115], ["Ti", "1b", "1/3", "2/3", 0.8737], ["Zn", "1c", "2/3", "1/3", 0.4402], ["Zn", "1c", "2/3", "1/3", 0.9384], ["Zn", "3d", 0.4949, 0.5051, 0.1879], ["Zn", "3d", 0.8381, 0.1619, 0.6899]], "relaxed_in": "r²SCAN", "starting_structure": "a calculated one from the Alexandria database"}, "values": {"mean_charges_e": {"Hf": 1.13, "Ti": 1.0, "Zn": -0.55}, "charges_of_unlike_sites_e": {"Zn1": -0.52, "Zn2": -0.51, "Zn3": -0.55, "Zn4": -0.57}, "mean_basin_volumes_Å3": {"Hf": 16.6, "Ti": 13.3, "Zn": 15.8}}, "ground_state": {"method": "r²SCAN", "program": "our DFT code", "energy_above_hull_meV_per_atom": 0, "magnetic_order": "antiferromagnetic", "kind_of_order_is_decided_in_this_method": false}, "notes_on_the_results": {"notes": ["The remaining notes are on the crystal's structure and ground state.", "The magnetic order is undecided, since the lowest states are too close to rank with confidence."]}, "run_times": {"this_property": ["Our DFT code, r²SCAN single point with Bader charges (24 atoms, 288 k-points, spin-polarised): 6.0 min on 16 vCPUs (Intel Xeon)."]}}